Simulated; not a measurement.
{"formula": "Rb4KNp3O12", "space_group": "I4/mmm", "property": "magnetic ground state among collinear orders", "method": {"name": "r²SCAN+U (U = 1 eV on Np)", "program": "dft", "known_error": "Our tests don't give its error for the magnetic order of a compound of Np or Pu, and it can choose the wrong order, or give one to a crystal that really has none."}, "notes": ["The moments are spins alone, and a site's is that within a sphere whose radius is about 0.4 of its atom's shortest bond.", "A label such as Np2 counts that element's sites, in the structure's order.", "The values with spin–orbit coupling rest on a further run, with no atom moved and the spins started along c. All the others leave it out. A small change in an actinide's spin doesn't show that the coupling matters little.", "The moments on neptunium are the spins alone, without the orbital moment, which opposes the spin and is usually as large or larger. The real moments on neptunium, and their order, may be quite different, or they may vanish.", "With spin–orbit coupling a gap in r²SCAN+U is usually too narrow, so it needn't be nearer the real one than the gap without.", "With a U, an order of the f orbitals can distort a crystal far more than it really does."], "caution": "Some of these results are doubtful; see the notes after them.", "values": {"magnetic_order": "antiferromagnetic", "kind_of_order_is_decided_in_this_method": true, "net_moment_μB_per_formula_unit": 0.0, "site_moments_μB": {"Np2": [0.89, -0.89], "O3": [0.04, -0.04]}, "with_spin_orbit": {"sizes_of_spin_moments_μB": {"Np": {"from": 0.0, "to": 0.83}}}, "without_it_on_the_same_k_points": {"sizes_of_spin_moments_μB": {"Np": {"from": 0.0, "to": 0.89}}}, "list_of_orders": [{"order": "the ground state's order (spins opposed in all of the Np2–Np2 pairs at 4.38 Å and all at 6.21 Å)", "energy_meV_per_magnetic_atom": -7.3}, {"order": "spins opposed in all of the Np2–Np2 pairs at 4.38 Å and none at 6.21 Å", "energy_meV_per_magnetic_atom": -7.2}, {"order": "spins opposed in all of the Np2–Np2 pairs at 4.38 Å and half at 6.21 Å", "energy_meV_per_magnetic_atom": -6.9}, {"order": "spins opposed in half of the Np2–Np2 pairs at 4.38 Å and half at 6.21 Å", "energy_meV_per_magnetic_atom": -3.4}, {"order": "parallel spins", "energy_meV_per_magnetic_atom": 0}]}, "structure": {"cell": {"a": 8.781, "c": 8.761}, "sites": [["Rb", "8f", 0.25, 0.25, 0.25], ["K", "2a", 0, 0, 0], ["Np", "2b", 0, 0, 0.5], ["Np", "4c", 0, 0.5, 0], ["O", "4d", 0, 0.5, 0.25], ["O", "4e", 0, 0, 0.2894], ["O", "8i", 0.2902, 0, 0], ["O", "8j", 0.2581, 0.5, 0]], "relaxed_in": "r²SCAN+U (U = 1 eV on Np)", "starting_structure": "a calculated one from the Alexandria database"}, "ground_state": {"method": "r²SCAN+U", "program": "dft", "energy_above_hull_meV_per_atom": 0}, "notes_on_the_results": {"notes": ["By their coarse meshes of k-points, the list's energies can be several meV off.", "The crystal's relaxation began in space group Im-3m with 20 atoms in the primitive cell, and didn't keep that symmetry.", "Spins are opposed in all of the Np2–Np2 pairs at 4.38 Å and in all at 6.21 Å. The spins form alternating (101) layers, 3.1 Å apart. In the usual cubic axes of the undistorted crystal, they are (110) layers. The pairs that O bridges at over 140° are Np–O–Np at 4.38 Å (180°), all opposed.", "This is the lowest state found from eight collinear starts. The list's distances and energies, per magnetic atom, are from rougher runs with fewer k-points, on the structure relaxed from parallel spins. With the full k-points, and relaxed only where that promised a gain, this state lies 7.3 meV per magnetic atom below parallel spins. Relaxing this order promised next to no gain, so its structure is the one to which the parallel start relaxed. The list leaves out further states, from 0.0 up. The atoms that count as magnetic here are 2/3 of the Np.", "The electrons with a U may settle in several states, and this is the lowest that a search found in this cell. The orbitals with a U have less symmetry than the starting structure, and the atoms were free to follow. A run that starts from free atoms' orbitals, with high parallel spins, ends instead in a metal. That lies 14 meV per atom above the lowest state that a search of the orbitals finds, with both on a starting guess that a learned potential had relaxed and DFT hadn't."]}}